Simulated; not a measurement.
{"formula": "TiH2Te2", "space_group": "C2/m", "property": "orbital make-up of the electronic states", "method": {"name": "r²SCAN+rVV10, with Löwdin's projections of the states", "program": "our DFT code", "known_error": "In our tests on 61 crystals, our DFT code and VASP agreed within 0.05 eV on a centre and 1 point on a share nine times in ten, but another choice of orbitals often changes a share by 10 to 60% of itself, and typically moves a centre by 0.1 eV, or by 0.3 for an early metal's d and 0.7 for a metal's p."}, "notes": ["Our DFT code projects the states on free atoms' orbitals, made orthogonal by Löwdin's method, and our own script averages over energy, so counts and shares are approximate.", "A shell's centre is the mean energy of the middle 80% of its filled states, over all its element's atoms, and its marks are the means around their 10% and 90% points. Its count includes its share of the bonds, so a formally empty shell has one too.", "Energies are from the Fermi level, and states are counted down to −12 eV, or −17 for Ti 3d, Te 5s and Te 5p. A shell may have gaps between its marks, so its centre is a mean and needn't be a level. Weight in a distant band can pull a mark far out, and the centre too.", "Densities of states are of both spins, and are converged to about 5%, except beside narrow peaks and in dips. Those at the Fermi level are averaged over about 0.1 eV, so beside a steep edge they take in its tail.", "The rest of the states lies in shells that aren't named, such as most elements' outer s, or in no orbital, as between the atoms. Most metals' empty p shells aren't projected on, so their neighbours' counts and shares take in part of that weight.", "These states are calculated without spin–orbit coupling, which would split Te 5p."], "values": {"filled_shells": {"Ti 3d": {"electrons_per_atom": 2.8, "centre_eV": -2.4, "lower_mark_eV": -5.7, "upper_mark_eV": -0.8}, "H 1s": {"electrons_per_atom": 1.0, "centre_eV": -6.1, "lower_mark_eV": -6.4, "upper_mark_eV": -5.8}, "Te 5s": {"electrons_per_atom": 1.8, "centre_eV": -11.15, "lower_mark_eV": -11.9, "upper_mark_eV": -8.5}, "Te 5p": {"electrons_per_atom": 4.4, "centre_eV": -2.71, "lower_mark_eV": -4.4, "upper_mark_eV": -1.1}}, "states_at_the_fermi_level_per_eV_per_atom": 0.27, "mean_states_per_eV_per_atom_in_ranges_from_the_fermi_level": {"−1.5 to 0 eV": 0.29, "−0.3 to 0 eV": 0.14, "0 to 0.3 eV": 0.35, "0 to 1.5 eV": 0.71}, "shares_at_the_fermi_level_percent": {"Ti 3d": 78, "Te 5p": 18, "Te 5s": 1, "the rest": 4}, "states_at_the_fermi_level_per_eV_per_atom_of_its_element": {"Ti 3d": 1.04, "H 1s": 0.001, "Te 5s": 0.007, "Te 5p": 0.12}}, "structure": {"cell": {"a": 6.505, "b": 3.766, "c": 9.605, "beta": 102.05}, "sites": [["Ti", "2a", 0, 0, 0], ["H", "4i", 0.4621, 0, 0.5243], ["Te", "4i", 0.2773, 0, 0.8175]], "relaxed_in": "r²SCAN+rVV10", "starting_structure": "a calculated one from the Alexandria database"}, "ground_state": {"method": "r²SCAN+rVV10", "program": "our DFT code", "energy_above_hull_meV_per_atom": 31, "magnetic_order": "none"}, "notes_on_the_results": {"notes": ["Within 1.5 eV of the Fermi level the density of states, per eV and atom and averaged over about 0.1 eV, is highest (1.91) at +1.25 eV. Within 1.5 eV of the Fermi level it is lowest (0.091) at −0.25 eV."]}, "run_times": {"this_property": ["Our DFT code, r²SCAN+rVV10 single point with density of states (5 atoms, 484 k-points, 2,800-point k-mesh for the density of states): 19 s on 16 vCPUs (Intel Xeon)."]}}